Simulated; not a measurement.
{"formula": "Ag5InF8", "space_group": "C2/m", "property": "elastic stiffness", "method": {"name": "r²SCAN, from the stresses under strains of about 1% with the atoms relaxed, at 0 K", "program": "dft", "known_error": "In our tests of r²SCAN on semiconductors and insulators without moments, the bulk modulus was typically 6% from the measured one (167 crystals), and the shear modulus 4%, mostly too high (57)."}, "notes": ["The constants are the independent ones, in Voigt's notation, with x along a and y in the plane of a and b.", "The first three moduli are a polycrystal's, as Hill's means of Reuss's and Voigt's bounds, and they give the sound speeds and the Debye temperature. The hydrostatic bulk modulus is a single crystal's, in the limit of zero pressure. The minimum conductivity is Cahill's estimate of what vibrations alone would carry in the same solid fully disordered, at high temperature, and isn't the crystal's.", "An elastically stable crystal can still have unstable vibrations.", "The remaining notes are on the crystal's structure and ground state.", "r²SCAN puts Cu's and Ag's filled d levels too high, so such a compound's gap is typically 1 to 2 eV too narrow, and can close."], "caution": "Some of these results are doubtful; see the notes after them.", "structure": {"cell": {"a": 9.664, "b": 7.501, "c": 7.235, "beta": 123.35}, "sites": [["Ag", "2a", 0, 0, 0], ["Ag", "4e", 0.25, 0.25, 0], ["Ag", "4i", 0.3977, 0, 0.5967], ["In", "2c", 0, 0, 0.5], ["F", "4i", 0.2465, 0, 0.7699], ["F", "4i", 0.2899, 0, 0.2132], ["F", "8j", 0.0499, 0.1884, 0.332]], "relaxed_in": "r²SCAN", "starting_structure": "a calculated one from the Alexandria database"}, "values": {"bulk_modulus_GPa": 46.7, "shear_modulus_GPa": 7.2, "young_modulus_GPa": 20.6, "poisson_ratio": 0.43, "elastically_stable": true, "elastic_constants_GPa": {"C11": 50.3, "C12": 34.7, "C13": 37.0, "C22": 93.6, "C23": 54.4, "C33": 75.3, "C44": 6.9, "C55": 3.6, "C66": 3.3, "C15": -3.9, "C25": -3.0, "C35": -5.7, "C46": 0.2}, "density_g_per_cm3": 6.11, "hydrostatic_bulk_modulus_GPa": 41.1, "bulk_modulus_bounds_GPa": [41.1, 52.4], "shear_modulus_bounds_GPa": [5.4, 9.0], "universal_anisotropy_index": 3.5, "bulk_over_shear_modulus": 6.49, "young_moduli_along_x_y_z_GPa": [30.4, 51.7, 33.9], "linear_compressibilities_along_x_y_z_per_TPa": [16.3, 2.13, 5.92], "longitudinal_sound_speed_km_per_s": 3.04, "transverse_sound_speed_km_per_s": 1.09, "mean_sound_speed_km_per_s": 1.23, "debye_temperature_K": 147, "minimum_lattice_thermal_conductivity_W_per_m_K": 0.46}, "ground_state": {"method": "r²SCAN", "program": "dft", "energy_above_hull_meV_per_atom": 42, "magnetic_order": "none"}, "notes_on_the_results": {"notes": ["The crystal is so anisotropic that its polycrystal's shear modulus, and what follows from that, is only a rough guide.", "The remaining notes are on the crystal's structure and ground state.", "Another structure of this formula, one built by analogy with a form of ErAg₅F₈, in space group I-4, lies 28 meV per atom below the crystal."]}, "run_times": {"this_property": ["r²SCAN relaxation in a fixed cell for the elastic constants, 9 runs (14 atoms, 245 k-points): from 12 s (1 step) to 44 s (5 steps) on 16 vCPUs (AMD EPYC), summing to 4.1 min."]}}